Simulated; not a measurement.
{"formula": "LiHgPaCl6", "space_group": "P-31c", "property": "orbital make-up of the electronic states", "method": {"name": "r²SCAN+rVV10, with Löwdin's projections of the states", "program": "our DFT code", "known_error": "In our tests on 61 crystals, our DFT code and VASP agreed within 0.05 eV on a centre and 1 point on a share nine times in ten, but another choice of orbitals often changes a share by 10 to 60% of itself, and typically moves a centre by 0.1 eV, or by 0.3 for an early metal's d and 0.7 for a metal's p."}, "notes": ["Our DFT code projects the states on free atoms' orbitals, made orthogonal by Löwdin's method, and our own script averages over energy, so counts and shares are approximate.", "A shell's centre is the mean energy of the middle 80% of its filled states, over all its element's atoms, and its marks are the means around their 10% and 90% points. Its count includes its share of the bonds, so a formally empty shell has one too.", "In reality the 5f states of Pa are much changed by spin–orbit coupling and by correlation, which are left out, so their figures are only a rough guide.", "The shares of the highest filled and the lowest empty state are means over any states that are degenerate with them. Those within 0.3 eV can differ, since a flatter band nearby can outweigh that state.", "The d shell of Pa is wide enough to take in part of the neighbours' states, so its weight in the filled states can be too high.", "These states are calculated without spin–orbit coupling, which would split Hg 5d.", "The remaining notes are on the crystal's structure and ground state.", "Few compounds of Pa have been made, so a missing competing phase is likelier than usual.", "Where empty 5f levels set the gap, that in r²SCAN+rVV10 can be far narrower than a hybrid functional's, and we haven't tested it against measurement.", "With spin–orbit coupling a gap in r²SCAN+rVV10 is usually too narrow, so it needn't be nearer the real one than the gap without."], "caution": "Some of these results are doubtful; see the notes after them.", "values": {"filled_shells": {"Hg 5d": {"electrons_per_atom": 10.0, "centre_eV": -3.68, "lower_mark_eV": -3.9, "upper_mark_eV": -3.5}, "Pa 6d": {"electrons_per_atom": 2.5, "centre_eV": null, "lower_mark_eV": null, "upper_mark_eV": -3.2}, "Pa 5f": {"electrons_per_atom": 1.6, "centre_eV": -2.74, "lower_mark_eV": -3.4, "upper_mark_eV": -2.0}, "Cl 3p": {"electrons_per_atom": 5.3, "centre_eV": -3.03, "lower_mark_eV": -4.3, "upper_mark_eV": -2.1}}, "shares_within_0.3_eV_of_the_valence_band_top_percent": {"Cl 3p": 6, "Pa 5f": 4, "Pa 6d": 1, "the rest": 89}, "shares_within_0.3_eV_of_the_conduction_band_bottom_percent": {"Pa 5f": 96, "Cl 3p": 3, "the rest": 1}, "shares_of_the_highest_filled_state_percent": {"Cl 3p": 8, "Pa 5f": 4, "Pa 6d": 1, "the rest": 87}, "shares_of_the_lowest_empty_state_percent": {"Pa 5f": 99}}, "structure": {"cell": {"a": 6.471, "c": 16.758}, "sites": [["Li", "2c", "1/3", "2/3", 0.25], ["Hg", "2b", 0, 0, 0], ["Pa", "2d", "2/3", "1/3", 0.25], ["Cl", "12i", 0.0001, 0.3516, 0.663]], "relaxed_in": "r²SCAN+rVV10", "starting_structure": "a calculated one from the Alexandria database"}, "ground_state": {"method": "r²SCAN+rVV10", "program": "our DFT code", "energy_above_hull_meV_per_atom": 72, "magnetic_order": "none"}, "notes_on_the_results": {"notes": ["Part of Pa 6d lies far down, among the s bands, which pull its lower mark down to −15.4 eV, and can pull its centre too, which comes out at −6.19 eV, so neither is given as a value.", "Energies are from the valence-band top, and states are counted down to −12 eV, or −17 for Hg 5d, Pa 6d and Cl 3p. A shell may have gaps between its marks, so its centre is a mean and needn't be a level. Weight in a distant band can pull a mark far out, and the centre too.", "The rest of the states lies in shells that aren't named, such as most elements' outer s, or in no orbital, as between the atoms. At the valence-band top it is so large that the named shells are a poor description. Most metals' empty p shells aren't projected on, so their neighbours' counts and shares take in part of that weight.", "The remaining notes are on the crystal's structure and ground state.", "The crystal's strongest bonds, judged by their lengths, formed layers before its relaxation, and now form a three-dimensional network."]}, "run_times": {"this_property": ["Our DFT code, r²SCAN+rVV10 single point with density of states (18 atoms, 75 k-points, 400-point k-mesh for the density of states): 36 s on 16 vCPUs (Intel Xeon)."]}}